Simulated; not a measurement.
{"material": "amorphous SiO₂/largely crystalline HfO₂ with an oxide layer of 75% Ba and 25% Ag", "family": "dipole layers between amorphous silica and largely crystalline hafnia", "design": {"dopant": "Ba", "codopant": "Ag", "share": 25}, "added_cations_1e14_per_cm2": {"Ag": 1.81, "Ba": 5.44}, "method": "Learned potentials made this structure. NEP89 quenched the two films, and PET-MAD relaxed them, and then, with every mass set to 25 u, melted the middle of the stack at 5000 K, held it at 3200 K for 4.5 ps, cooled it to 1400 K in 9 ps and then to 100 K, and relaxed it. r²SCAN at 500 eV (PAW, Γ point, dipole correction) then relaxed it for up to 12 steps, towards 0.12 eV/Å. Atoms tagged 0 stayed where the potentials put them, and those tagged 2 moved as one body. The undoped stacks' and crystalline oxides' values were calculated beforehand in the DFT code, with the same PAW files. A threshold shift is the vacuum step of a blank, which is the same stack with a layer of HfO₂, less this stack's.", "check_against_measurements": "This method missed its check: for six elements, differences between mean shifts were 0.32 V off, where 0.25 was allowed and predicting no change gives 0.44. That supports a large change's direction, and not its size. The other quantities are unchecked. No measured shift was compared for Ag. No measured shift was compared for Ba.", "limits": "There is no silicon channel, gate metal or fixed charge, and the layer was put at the interface by hand. The potentials have no explicit long-range electrostatics. PET-MAD's energies favour large dipoles more than r²SCAN's do, so it probably exaggerates differences between layers. The slab's free faces can set its gap. The melt's height is fixed by an assumed volume for each oxide, which the added thickness mostly repeats.", "note": "This is one small glass. Its step scatters from glass to glass by 0.6 to 1.2 V, depending on the layer, so only the mean of many is a prediction. A state's shares are as the DFT code divides it among the atoms, and another division would give other shares.", "zero_of_the_shifts": "The blank only adds HfO₂ to HfO₂, which should shift nothing, yet its vacuum step lies 0.26 ± 0.05 V from that of the stack with no layer, for an unknown cause. So the zero of these shifts is unsure by about that much, and those from the blank were mostly more negative than the measured ones.", "threshold_shift_of_all_cells_V": {"mean": -1.365, "standard_error": 0.095, "cells": 126, "mean_from_the_stack_with_no_layer": -1.102}, "r2SCAN": {"vacuum_step_hafnia_less_silica_eV": -0.123, "slab_gap_eV": 2.645, "highest_filled_state_shares": {"Si": 0.01, "O": 0.43, "Hf": 0.02, "Ba": 0.01, "Ag": 0.53}, "lowest_empty_state_shares": {"Si": 0.04, "O": 0.41, "Hf": 0.01, "Ba": 0.07, "Ag": 0.46}, "threshold_shift_V": -1.743, "largest_force_left_eV_per_angstrom": 0.111, "dopants": {"Ag": {"effective_coordination_number": 2.28, "oxygen_bond_angstrom": 2.192, "share_of_its_oxygens_on_Si": 0.8, "share_of_its_oxygens_on_Hf": 0.4}, "Ba": {"effective_coordination_number": 5.65, "oxygen_bond_angstrom": 2.72, "share_of_its_oxygens_on_Si": 0.73, "share_of_its_oxygens_on_Hf": 0.43}}, "Si_O_Si_bridges": 39, "oxygens_on_one_Si": 18, "O_O_bonds": 0}, "structure_from_the_learned_potentials": {"cell_angstrom": [10.5, 10.5, 30.0], "elements": "Si O O O O Si O Si O O O O O O O O Si O O O O Si Si O Si Si Si Si O O O O O O O O O Si O O O Si Si O O O Si O Si Si Si Si O O Si O O O O O O O Si Si O O Si Si O Si O O O O O O O Hf O O O O O O Hf Hf Hf Hf Hf Hf Hf O O Hf Hf Hf Hf Hf Hf Hf Hf Hf Hf O O O O O Hf O O O Hf O O Hf O O O O O O O O O O O O O Hf O O Hf O O O O O Hf O O O O O O Ba Ba Ba Ba O O O O Ba Ag Ag Ba O O", "tags": "000001100110010111111111100010001000000110111110011101001001010011111110221112121112121112222121111112212212211121221112221222122211222211122112111111111111111", "positions_angstrom": [[9.438, 1.567, 7.612], [3.667, 6.087, 7.772], [10.252, 8.343, 5.992], [7.912, 2.169, 7.765], [0.241, 3.894, 8.893], [10.008, 7.483, 17.518], [4.211, 5.221, 12.698], [0.986, 3.529, 7.52], [6.335, 0.138, 7.527], [7.21, 8.953, 18.684], [6.025, 0.506, 11.73], [3.45, 8.221, 9.295], [4.907, 9.695, 5.635], [1.243, 2.072, 10.948], [9.073, 8.654, 8.491], [0.866, 4.841, 10.987], [7.276, 1.344, 16.613], [6.96, 3.015, 11.834], [9.867, 8.126, 16.023], [4.174, 2.896, 14.324], [4.156, 9.682, 13.235], [6.451, 7.112, 10.886], [7.732, 4.457, 11.934], [10.342, 4.333, 15.341], [10.074, 4.914, 9.919], [6.342, 1.71, 7.882], [2.511, 9.424, 8.705], [1.383, 8.343, 6.195], [10.38, 3.316, 12.902], [2.467, 2.821, 7.642], [5.47, 8.047, 7.575], [5.261, 2.635, 7.066], [6.817, 5.771, 11.735], [9.355, 0.16, 6.832], [1.267, 4.969, 6.846], [10.402, 2.577, 6.756], [9.43, 6.233, 9.232], [3.481, 10.419, 6.047], [10.253, 1.352, 9.006], [1.739, 10.253, 9.851], [5.498, 6.556, 9.68], [2.72, 5.62, 6.525], [3.947, 3.661, 12.908], [8.842, 4.294, 10.77], [5.969, 1.945, 9.494], [5.528, 8.218, 11.624], [1.082, 3.403, 11.802], [7.583, 8.795, 6.246], [6.082, 9.27, 6.711], [5.822, 2.009, 11.11], [5.603, 9.597, 12.588], [9.338, 7.754, 9.804], [2.229, 6.995, 5.761], [9.999, 0.163, 11.448], [9.071, 9.065, 6.903], [2.196, 9.582, 5.476], [8.406, 4.69, 13.427], [1.453, 8.596, 7.801], [3.56, 4.339, 5.859], [7.875, 7.83, 10.598], [3.37, 10.364, 7.687], [0.046, 7.922, 10.811], [4.518, 7.212, 8.584], [3.714, 2.834, 6.546], [0.563, 6.256, 17.549], [6.6, 6.359, 19.504], [10.068, 4.704, 13.779], [7.013, 7.412, 18.328], [2.324, 3.527, 12.777], [0.463, 0.736, 10.342], [4.462, 2.69, 11.655], [3.457, 1.497, 5.616], [0.293, 9.827, 22.497], [3.797, 2.053, 22.705], [5.651, 1.824, 16.908], [0.243, 6.073, 13.364], [8.992, 0.55, 20.343], [7.296, 0.58, 24.086], [10.292, 1.33, 17.442], [7.292, 9.826, 22.499], [3.363, 9.924, 18.636], [5.609, 3.545, 20.798], [5.874, 0.781, 20.26], [5.544, 6.987, 24.517], [7.655, 4.92, 20.429], [3.795, 0.579, 24.084], [2.088, 0.967, 18.06], [9.387, 2.066, 19.118], [3.614, 3.894, 20.228], [2.044, 8.418, 22.982], [9.045, 3.171, 23.001], [9.043, 4.545, 24.47], [2.046, 1.73, 24.521], [0.211, 9.61, 20.36], [5.544, 8.417, 22.981], [1.125, 4.36, 16.889], [4.037, 10.272, 20.442], [7.36, 9.826, 20.409], [4.284, 3.641, 16.299], [5.892, 2.358, 18.986], [10.149, 10.155, 16.301], [7.294, 5.837, 24.096], [3.794, 5.838, 24.095], [9.001, 8.6, 20.924], [9.044, 6.986, 24.516], [5.543, 9.792, 24.448], [10.472, 8.768, 18.433], [2.042, 4.545, 24.47], [5.545, 3.169, 23.002], [10.415, 0.006, 14.427], [2.858, 5.124, 16.41], [4.626, 3.926, 18.362], [0.294, 5.836, 24.094], [1.889, 3.237, 20.966], [3.792, 4.577, 22.516], [0.295, 0.58, 24.084], [2.06, 8.899, 20.833], [8.527, 6.894, 17.87], [2.354, 5.406, 19.719], [0.293, 4.578, 22.515], [5.544, 4.545, 24.47], [7.295, 4.579, 22.515], [2.351, 2.61, 16.851], [0.294, 2.056, 22.706], [9.047, 9.79, 24.449], [2.043, 6.986, 24.515], [5.55, 4.858, 15.617], [3.794, 7.301, 22.7], [0.293, 7.3, 22.698], [9.044, 8.416, 22.982], [9.239, 3.331, 20.856], [0.208, 3.709, 18.625], [2.046, 3.169, 23.001], [9.045, 1.729, 24.523], [7.294, 7.3, 22.698], [7.296, 2.055, 22.707], [5.957, 7.302, 17.11], [0.899, 0.877, 19.663], [0.48, 4.727, 20.377], [5.547, 1.73, 24.524], [2.045, 9.792, 24.45], [7.635, 1.286, 18.235], [5.435, 8.845, 20.84], [3.79, 9.826, 22.496], [7.882, 2.496, 15.699], [2.4, 6.946, 11.896], [9.447, 8.394, 13.137], [7.803, 4.887, 16.348], [2.439, 0.762, 14.203], [9.363, 5.867, 20.35], [3.686, 1.853, 19.517], [1.698, 10.246, 16.514], [7.931, 10.469, 16.029], [8.448, 1.291, 13.449], [5.299, 6.483, 14.188], [6.504, 8.536, 15.477], [3.276, 7.299, 18.081], [6.907, 9.374, 13.532], [7.602, 3.623, 18.885]]}, "structure_after_r2SCAN": {"cell_angstrom": [10.5, 10.5, 30.0], "elements": "Si O O O O Si O Si O O O O O O O O Si O O O O Si Si O Si Si Si Si O O O O O O O O O Si O O O Si Si O O O Si O Si Si Si Si O O Si O O O O O O O Si Si O O Si Si O Si O O O O O O O Hf O O O O O O Hf Hf Hf Hf Hf Hf Hf O O Hf Hf Hf Hf Hf Hf Hf Hf Hf Hf O O O O O Hf O O O Hf O O Hf O O O O O O O O O O O O O Hf O O Hf O O O O O Hf O O O O O O Ba Ba Ba Ba O O O O Ba Ag Ag Ba O O", "tags": "000001100110010111111111100010001000000110111110011101001001010011111110221112121112121112222121111112212212211121221112221222122211222211122112111111111111111", "positions_angstrom": [[9.438, 1.567, 7.612], [3.667, 6.087, 7.772], [10.252, 8.343, 5.992], [7.912, 2.169, 7.765], [0.241, 3.894, 8.893], [10.1, 7.617, 17.43], [4.242, 5.326, 12.637], [0.986, 3.529, 7.52], [6.335, 0.138, 7.527], [7.314, 9.091, 18.616], [5.928, 0.55, 11.697], [3.45, 8.221, 9.295], [4.907, 9.695, 5.635], [1.282, 2.116, 10.916], [9.073, 8.654, 8.491], [0.89, 4.885, 10.958], [7.327, 1.444, 16.563], [6.945, 3.034, 11.778], [9.955, 8.273, 15.941], [4.257, 3.002, 14.25], [4.067, 9.69, 13.151], [6.449, 7.13, 10.884], [7.735, 4.462, 11.907], [10.387, 4.372, 15.291], [10.085, 4.925, 9.917], [6.342, 1.71, 7.882], [2.511, 9.424, 8.705], [1.383, 8.343, 6.195], [10.427, 3.343, 12.868], [2.467, 2.821, 7.642], [5.47, 8.047, 7.575], [5.261, 2.635, 7.066], [6.849, 5.792, 11.717], [9.355, 0.16, 6.832], [1.267, 4.969, 6.846], [10.402, 2.577, 6.756], [9.43, 6.233, 9.232], [3.481, 10.419, 6.047], [10.253, 1.352, 9.006], [1.76, 10.281, 9.84], [5.503, 6.564, 9.677], [2.72, 5.62, 6.525], [3.983, 3.766, 12.849], [8.862, 4.29, 10.763], [5.947, 1.946, 9.47], [5.543, 8.249, 11.612], [1.123, 3.453, 11.77], [7.583, 8.795, 6.246], [6.082, 9.27, 6.711], [5.783, 2.051, 11.077], [5.542, 9.642, 12.558], [9.331, 7.754, 9.804], [2.229, 6.995, 5.761], [10.042, 0.195, 11.452], [9.071, 9.065, 6.903], [2.196, 9.582, 5.476], [8.406, 4.644, 13.402], [1.453, 8.596, 7.801], [3.56, 4.339, 5.859], [7.865, 7.852, 10.574], [3.37, 10.364, 7.687], [0.033, 7.948, 10.81], [4.518, 7.212, 8.584], [3.714, 2.834, 6.546], [0.648, 6.384, 17.421], [6.716, 6.5, 19.456], [10.062, 4.716, 13.737], [7.114, 7.546, 18.274], [2.355, 3.626, 12.749], [0.493, 0.77, 10.341], [4.444, 2.793, 11.575], [3.457, 1.497, 5.616], [0.424, 10.003, 22.426], [3.928, 2.229, 22.634], [5.709, 1.933, 16.854], [0.166, 6.115, 13.311], [9.121, 0.7, 20.258], [7.427, 0.757, 24.014], [10.342, 1.501, 17.337], [7.423, 10.003, 22.427], [3.511, 10.065, 18.54], [5.73, 3.704, 20.716], [5.987, 0.932, 20.203], [5.675, 7.164, 24.445], [7.777, 5.058, 20.366], [3.926, 0.755, 24.013], [2.242, 1.104, 17.992], [9.482, 2.22, 19.033], [3.726, 4.061, 20.155], [2.175, 8.594, 22.91], [9.176, 3.347, 22.93], [9.174, 4.721, 24.399], [2.177, 1.907, 24.45], [0.326, 9.77, 20.287], [5.676, 8.594, 22.91], [1.208, 4.481, 16.807], [4.156, 10.403, 20.37], [7.479, 9.983, 20.336], [4.363, 3.784, 16.231], [5.985, 2.498, 18.93], [10.225, 10.308, 16.253], [7.425, 6.013, 24.024], [3.925, 6.014, 24.024], [9.124, 8.763, 20.847], [9.175, 7.163, 24.445], [5.674, 9.968, 24.377], [10.577, 8.887, 18.357], [2.173, 4.721, 24.399], [5.677, 3.346, 22.931], [10.454, 0.131, 14.374], [2.936, 5.251, 16.294], [4.72, 4.072, 18.28], [0.425, 6.013, 24.023], [2.011, 3.403, 20.889], [3.924, 4.754, 22.445], [0.426, 0.757, 24.013], [2.196, 9.086, 20.75], [8.615, 7.037, 17.779], [2.459, 5.562, 19.628], [0.424, 4.755, 22.443], [5.675, 4.722, 24.398], [7.426, 4.756, 22.444], [2.444, 2.74, 16.754], [0.426, 2.232, 22.634], [9.178, 9.966, 24.378], [2.174, 7.163, 24.443], [5.659, 4.961, 15.535], [3.926, 7.477, 22.628], [0.424, 7.477, 22.626], [9.176, 8.592, 22.91], [9.368, 3.492, 20.78], [0.322, 3.853, 18.55], [2.177, 3.346, 22.93], [9.176, 1.906, 24.452], [7.425, 7.476, 22.627], [7.428, 2.231, 22.635], [6.027, 7.408, 17.083], [1.009, 1.018, 19.538], [0.59, 4.877, 20.309], [5.678, 1.906, 24.452], [2.177, 9.968, 24.378], [7.712, 1.425, 18.176], [5.562, 8.995, 20.766], [3.921, 10.002, 22.425], [7.913, 2.58, 15.614], [2.368, 7.019, 11.985], [9.423, 8.478, 13.141], [7.887, 4.96, 16.35], [2.462, 0.918, 14.159], [9.476, 6.01, 20.246], [3.798, 1.997, 19.445], [1.774, 10.39, 16.453], [7.978, 10.56, 15.991], [8.427, 1.355, 13.413], [5.361, 6.601, 14.148], [6.513, 8.662, 15.46], [3.358, 7.446, 17.989], [6.845, 9.495, 13.515], [7.716, 3.758, 18.818]]}, "run_times": ["melt and quench of 2 cells with the learned potential PET-MAD, 64 runs (159 atoms): 2,078 to 5,082 s each on 4 vCPUs (AMD EPYC, Intel Xeon).", "r²SCAN relaxation, 126 runs (159 atoms): 127 to 819 s each on 16 vCPUs (AMD EPYC, Intel Xeon).", "HSE06 single point, 4 runs (159 atoms): 568 to 1,014 s each on 16 vCPUs (AMD EPYC, Intel Xeon)."]}